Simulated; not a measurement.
{"formula": "PdTa3S6", "space_group": "P6_3/mcm", "property": "band gap", "method": {"name": "HSE06, without phonons or spin–orbit coupling", "program": "dft", "known_error": "In our tests HSE06 left no gap in two magnets that are measured to have one of about 1 eV or more."}, "notes": ["The calculation keeps the crystal's symmetry, so it could miss a gap that needs orbitals or charges to order, or atoms to pair.", "Spin–orbit coupling, which is left out, can open a gap in a partly filled 4d or 5d shell."], "caution": "Some of these results are doubtful; see the notes after them.", "structure": {"cell": {"a": 5.802, "c": 12.53}, "sites": [["Pd", "2b", 0, 0, 0], ["Ta", "2a", 0, 0, 0.25], ["Ta", "4c", "1/3", "2/3", 0.25], ["S", "12k", 0.338, 0, 0.1266]], "relaxed_in": "r²SCAN", "starting_structure": "a guess, made by putting other elements into another crystal's structure, and relaxing or resizing it with learned potentials"}, "values": {"band_gap_eV": 0.0, "sizes_of_the_largest_moments_within_atomic_spheres_μB": {"Pd": 0.63}}, "ground_state": {"method": "r²SCAN", "program": "dft", "energy_above_hull_meV_per_atom": 15, "band_gap_eV": 0.0, "band_gap_with_spin_orbit_eV": 0.0, "magnetic_order": "ferromagnetic", "kind_of_order_is_decided_in_this_method": false}, "notes_on_the_results": {"notes": ["Neither spin has a gap at the Fermi level in HSE06.", "HSE06's run for the gap ends with other moments than the ground state's: the net moment per formula unit goes from 0.84 to 1.22 μB.", "The remaining notes are on the crystal's structure and ground state.", "The magnetic order is undecided, since the lowest states are too close to rank with confidence. DFT often gives a metal weak moments that the real one lacks, so this one's may not be real."]}, "run_times": {"this_property": ["HSE06 single point with band energies (20 atoms, 75 k-points, bands at 8 k-points, spin-polarised): 2.8 min on 16 vCPUs (AMD EPYC).", "HSE06 single point with band energies (20 atoms, 75 k-points, bands at 8 k-points, spin-polarised): 93 s on 32 vCPUs (AMD EPYC).", "PBEsol+U single point, 6 runs (20 atoms, 18 k-points, spin-polarised): 13 to 20 s each on 4 vCPUs (AMD EPYC), summing to 1.7 min.", "PBEsol+U search for the lowest filling of the orbitals (20 atoms, 18 k-points, spin-polarised, light settings): 6.3 min on 4 vCPUs (AMD EPYC).", "Together these used 2.1 vCPU-hours."]}}